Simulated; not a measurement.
{"formula": "C19H11BrN2O3", "space_group": "P-1", "property": "band gap", "method": {"name": "HSE06, without phonons or spin–orbit coupling, but for the values that name the coupling", "program": "dft", "known_error": ""}, "notes": ["Coordinates of k are in the reciprocal axes of the conventional cell."], "values": {"band_gap_eV": 3.06, "gap_type": "indirect, but nearly direct", "valence_top_at": "zone-boundary point k = (0, 0, 0.5)", "conduction_bottom_at": "Γ", "least_direct_gap_eV": 3.08, "least_direct_gap_at": "Γ", "band_gap_with_spin_orbit_eV": 3.06}, "structure": {"cell": {"a": 7.794, "b": 10.825, "c": 11.218, "alpha": 114.68, "beta": 104.76, "gamma": 98.27}, "sites": [["C", "2i", 0.0397, 0.3197, 0.304], ["C", "2i", 0.0431, 0.9662, 0.7688], ["C", "2i", 0.0457, 0.3224, 0.637], ["C", "2i", 0.0673, 0.4654, 0.3377], ["C", "2i", 0.0706, 0.4707, 0.6554], ["C", "2i", 0.0649, 0.3553, 0.8782], ["C", "2i", 0.1347, 0.1071, 0.253], ["C", "2i", 0.1372, 0.7552, 0.7178], ["C", "2i", 0.1455, 0.3264, 0.7755], ["C", "2i", 0.1595, 0.7503, 0.4178], ["C", "2i", 0.1769, 0.2492, 0.2895], ["C", "2i", 0.1546, 0.3572, 1.0031], ["C", "2i", 0.1801, 0.8983, 0.7548], ["C", "2i", 0.2223, 0.8959, 0.4665], ["C", "2i", 0.2454, 0.5489, 0.6679], ["C", "2i", 0.2898, 0.6772, 0.411], ["C", "2i", 0.3172, 0.2997, 0.7997], ["C", "2i", 0.3259, 0.3301, 0.0284], ["C", "2i", 0.4035, 0.3015, 0.925], ["H", "2i", 0.0702, 0.6263, 0.1402], ["H", "2i", 0.0739, 0.0771, 0.7955], ["H", "2i", 0.1076, 0.2646, 0.5611], ["H", "2i", 0.0892, 0.3778, 0.0812], ["H", "2i", 0.2402, 0.0521, 0.2431], ["H", "2i", 0.3145, 0.3082, 0.3087], ["H", "2i", 0.3177, 0.9535, 0.7699], ["H", "2i", 0.3804, 0.2743, 0.7205], ["H", "2i", 0.3956, 0.331, 0.1255], ["H", "2i", 0.4547, 0.3442, 0.5706], ["H", "2i", 0.466, 0.1713, 0.5247], ["O", "2i", 0.2413, 0.5335, 0.3604], ["O", "2i", 0.2715, 0.6888, 0.6993], ["O", "2i", 0.3748, 0.5012, 0.6505], ["N", "2i", 0.2793, 0.0169, 0.507], ["N", "2i", 0.4717, 0.7276, 0.4508], ["Br", "2i", 0.366, 0.7432, 0.0482]], "relaxed_in": "r²SCAN+rVV10", "starting_structure": "a measured one from the Crystallography Open Database"}, "ground_state": {"method": "r²SCAN+rVV10", "program": "dft", "energy_above_hull_meV_per_atom": 298, "band_gap_eV": 2.3, "magnetic_order": "none"}, "notes_on_the_results": {"notes": ["Spin–orbit coupling doesn't change the gap in r²SCAN on this structure, and so is taken not to change HSE06's.", "The remaining notes are on the crystal's structure and ground state.", "Its volume ends 8% smaller than in the measured structure from which it began. The calculation leaves out thermal and zero-point expansion."]}, "run_times": {"this_property": ["HSE06 single point with band energies (72 atoms, 12 k-points, bands at 6 k-points): 78 s on 32 vCPUs (Intel Xeon).", "r²SCAN single point, 2 runs (72 atoms): 11 s (12 k-points) and 50 s (60 k-points) on 16 vCPUs (Intel Xeon).", "r²SCAN single point with band energies, 2 runs (72 atoms, 12 k-points): 17 s (bands at 22 k-points) and 42 s (bands at 64 k-points) on 16 vCPUs (Intel Xeon).", "r²SCAN+SOC single point with band energies (72 atoms, 12 k-points, with a search for the band edges over many further k-points): 38 s on 16 vCPUs (Intel Xeon).", "Together these used 84 vCPU-minutes.", "Of these, the runs added for a study of the band edges with spin–orbit coupling (methods run: r²SCAN, r²SCAN+SOC) used 42 vCPU-minutes.", "A calculation may also rest on runs that weren't added for it."]}}